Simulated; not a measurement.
{"formula": "NbCo", "space_group": "Cmcm", "property": "electric field gradients and quadrupole couplings", "method": {"name": "r²SCAN", "program": "dft", "known_error": "In our tests on 74 crystals, none a known magnet or with a U, 83 quadrupole couplings lay typically 10% from the measured ones, but small ones can be far off, and in four salts with nearly degenerate d orbitals Fe's Mössbauer splittings were mostly 1.6 to 3 times too large."}, "notes": ["The gradients are for atoms at rest. Vzz is the tensor's principal value of largest size. A coupling is the size of eQVzz/h, for the isotope's tabulated quadrupole moment Q (Stone, IAEA, INDC(NDS)-0833, 2021).", "The gradients are those of the magnetic state, whose order, uneven filling of the orbitals or slight distortion can give a site a gradient or an asymmetry that the structure's symmetry forbids. Where it makes a site's atoms differ, the largest is given. An NQR line leaves out the hyperfine field of that order, which would split it.", "The remaining notes are on the crystal's structure and ground state.", "r²SCAN puts the magnetic metals Cr, Fe and Co too low in energy beside many of their compounds, so one that has been made can seem unstable, most of all where that element is among its competing phases.", "r²SCAN can give a metal moments that are too large, or that the real one lacks, and can choose the wrong order."], "caution": "Some of these results are doubtful; see the notes after them.", "values": {"sites": {"Nb": {"Vzz_1e21_V_per_m2": -2.08, "asymmetry": 0.25, "Vzz_axis": "along b (towards a neighbouring Co)", "isotope": "93Nb", "quadrupole_coupling_size_MHz": 16.1, "highest_NQR_line_MHz": 2.67}, "Co": {"Vzz_1e21_V_per_m2": 4.21, "asymmetry": 0.63, "isotope": "59Co", "quadrupole_coupling_size_MHz": 42.8, "highest_NQR_line_MHz": 8.78}}}, "structure": {"cell": {"a": 2.975, "b": 9.523, "c": 4.054}, "sites": [["Nb", "4c", 0, 0.1424, 0.25], ["Co", "4c", 0, 0.4124, 0.25]], "relaxed_in": "r²SCAN", "starting_structure": "a calculated one from the Alexandria database"}, "ground_state": {"method": "r²SCAN", "program": "dft", "energy_above_hull_meV_per_atom": 69, "magnetic_order": "antiferromagnetic"}, "notes_on_the_results": {"notes": ["By Löwdin's projections, Nb's d orbitals hold 4.40 electrons, and dxy + dx²−y² − (dxz + dyz)/2 − dz² is −0.06, with z along the axis of Vzz. These counts move charge from anions to cations, so they compare only between sites with like neighbours, and to about 0.03 electron. A positive imbalance makes Vzz more positive, but uneven p orbitals, which aren't counted, often outweigh it.", "At Co, a coarser mesh of k-points may change the gradient by up to a quarter, or by 0.04 × 10²¹ V/m² where it is small.", "The remaining notes are on the crystal's structure and ground state.", "The crystal lies 69 meV per atom above another structure of this formula, one built by analogy with a form of NbRh, in space group Pm-3m."]}, "run_times": {"this_property": ["r²SCAN single point with electric field gradients, 2 runs (4 atoms, spin-polarised): 2.1 min (6,804 k-points) and 3.7 min (18,468 k-points) on 16 vCPUs.", "r²SCAN single point (4 atoms, 3,600 k-points, spin-polarised): 70 s on 16 vCPUs (AMD EPYC).", "Together these used 1.9 vCPU-hours."]}}